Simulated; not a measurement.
{"formula": "RbIF6", "space_group": "R-3", "property": "electric field gradients and quadrupole couplings", "method": {"name": "r²SCAN", "program": "dft", "known_error": "In our tests on 74 crystals, 83 quadrupole couplings of various elements lay typically 10% from the measured ones, and within 25% four times in five, though small ones can be far off."}, "notes": ["The gradients are for atoms at rest. Vzz is the tensor's principal value of largest size. A coupling is the size of eQVzz/h, for the isotope's tabulated quadrupole moment Q (Stone, IAEA, INDC(NDS)-0833, 2021).", "Spin–orbit coupling is left out, which can move the gradients at and beside I. In our tests it moved some heavy elements' by next to nothing, and Bi's in Bi₂Se₃ by over half.", "The remaining notes are on the crystal's structure and ground state.", "The gap of a halide in r²SCAN is typically 25 to 35% too narrow, by our tests.", "With spin–orbit coupling a gap in r²SCAN is usually too narrow, so it needn't be nearer the real one than the gap without."], "structure": {"cell": {"a": 7.73, "c": 7.822}, "sites": [["Rb", "3a", 0, 0, 0], ["I", "3b", 0, 0, 0.5], ["F", "18f", 0.0567, 0.2288, 0.6538]], "relaxed_in": "r²SCAN", "starting_structure": "a calculated one, made by putting other elements into a structure from the Materials Project or the Crystallography Open Database and relaxing it with the learned potential PET-OMat"}, "values": {"sites": {"Rb": {"Vzz_1e21_V_per_m2": 3.01, "asymmetry": 0.0, "isotope": "87Rb", "quadrupole_coupling_size_MHz": 9.72, "highest_NQR_line_MHz": 4.86}, "I": {"Vzz_1e21_V_per_m2": -0.185, "asymmetry": 0.0, "Vzz_axis": "along c", "isotope": "127I", "quadrupole_coupling_size_MHz": 3.08, "highest_NQR_line_MHz": 0.923}, "F": {"Vzz_1e21_V_per_m2": 13.2, "asymmetry": 0.08}}}, "ground_state": {"method": "r²SCAN", "program": "dft", "energy_above_hull_meV_per_atom": 9, "magnetic_order": "none"}, "notes_on_the_results": {"notes": ["By Löwdin's projections, I's p orbital along the axis of Vzz holds 0.75 electrons, and the two across it 0.75 each on average. These counts move charge from anions to cations, so they compare only between sites with like neighbours, and to about 0.03 electron. In our tests an imbalance of under 0.2 electron followed the gradient poorly."]}, "run_times": {"this_property": ["r²SCAN single point with electric field gradients (8 atoms, 275 k-points): 17 s on 4 vCPUs (Intel Xeon).", "r²SCAN single point (8 atoms, 275 k-points): 14 s on 4 vCPUs (Intel Xeon).", "Together these used 2.1 vCPU-minutes."]}}